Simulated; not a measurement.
{"formula": "WPd6Pt2", "space_group": "C2/m", "property": "orbital make-up of the electronic states", "method": {"name": "r²SCAN, with Löwdin's projections of the states", "program": "our DFT code", "known_error": "In our tests on 61 crystals, our DFT code and VASP agreed within 0.05 eV on a centre and 1 point on a share nine times in ten, but another choice of orbitals often changes a share by 10 to 60% of itself, and typically moves a centre by 0.1 eV, or by 0.3 for an early metal's d and 0.7 for a metal's p."}, "notes": ["Our DFT code projects the states on free atoms' orbitals, made orthogonal by Löwdin's method, and our own script averages over energy, so counts and shares are approximate.", "A shell's centre is the mean energy of the middle 80% of its filled states, over all its element's atoms, and its marks are the means around their 10% and 90% points. Its count includes its share of the bonds, so a formally empty shell has one too.", "Energies are from the Fermi level, and states are counted down to −12 eV, or −17 for W 5d. A shell may have gaps between its marks, so its centre is a mean and needn't be a level. Weight in a distant band can pull a mark far out, and the centre too.", "Densities of states are of both spins, and are converged to about 5%, except beside narrow peaks and in dips. Those at the Fermi level are averaged over about 0.1 eV, so beside a steep edge they take in its tail.", "The rest of the states lies in shells that aren't named, such as most elements' outer s, or in no orbital, as between the atoms. Most metals' empty p shells aren't projected on, so their neighbours' counts and shares take in part of that weight.", "These states are calculated without spin–orbit coupling, which would split Pt 5d and W 5d."], "values": {"filled_shells": {"W 5d": {"electrons_per_atom": 4.6, "centre_eV": -3.72, "lower_mark_eV": -5.9, "upper_mark_eV": -0.9}, "Pd 4d": {"electrons_per_atom": 9.2, "centre_eV": -2.96, "lower_mark_eV": -5.3, "upper_mark_eV": -0.8}, "Pt 5d": {"electrons_per_atom": 8.9, "centre_eV": -3.5, "lower_mark_eV": -5.7, "upper_mark_eV": -0.9}}, "states_at_the_fermi_level_per_eV_per_atom": 0.69, "mean_states_per_eV_per_atom_in_ranges_from_the_fermi_level": {"−1.5 to 0 eV": 1.23, "−0.3 to 0 eV": 0.98, "0 to 0.3 eV": 0.59, "0 to 1.5 eV": 0.65}, "shares_at_the_fermi_level_percent": {"Pd 4d": 55, "Pt 5d": 19, "W 5d": 12, "the rest": 14}, "states_at_the_fermi_level_per_eV_per_atom_of_its_element": {"W 5d": 0.72, "Pd 4d": 0.57, "Pt 5d": 0.6}}, "structure": {"cell": {"a": 11.768, "b": 3.887, "c": 6.198, "beta": 108.29}, "sites": [["W", "2a", 0, 0, 0], ["Pd", "4i", 0.111, 0, 0.6735], ["Pd", "4i", 0.2201, 0, 0.3293], ["Pd", "4i", 0.3372, 0, 0.997], ["Pt", "4i", 0.4475, 0, 0.6771]], "relaxed_in": "r²SCAN", "starting_structure": "a calculated one from the Alexandria database"}, "ground_state": {"method": "r²SCAN", "program": "our DFT code", "energy_above_hull_meV_per_atom": 0, "magnetic_order": "none"}, "notes_on_the_results": {"notes": ["Within 1.5 eV of the Fermi level the density of states, per eV and atom and averaged over about 0.1 eV, is highest (1.60) at −1.25 eV. Within 1.5 eV of the Fermi level it is lowest (0.54) at +1.40 eV."]}, "run_times": {"this_property": ["Our DFT code, r²SCAN single point with density of states (9 atoms, 600 k-points, 3,564-point k-mesh for the density of states): 66 s on 16 vCPUs (AMD EPYC)."]}}